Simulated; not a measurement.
{"property": "binding energies and charge levels of a defect pair", "host": "rhombohedral LaAlO₃", "formula": "LaAlO3", "space_group": "R-3c", "defect": "Hf on a site of Al next to a vacancy of O", "symbol": "Hf_Al–v_O", "method": "The defects' values and the gaps are calculated by DFT, and not measured. The main ones are the hybrid HSE06's, with PBE0's and r²SCAN's beside them where those were obtained. The program is the DFT code, a plane-wave PAW code, at 420 eV, with one mean-value k-point in each supercell. In every functional the cell is held at r²SCAN's lattice, and the host's sites and the distances between them are r²SCAN's. At each charge r²SCAN relaxed many starts in the small cell (sites, bonds made or broken, spins and random moves), and the best of those in the main cell. HSE06 then relaxed the best few at the charges that might be stable, with further starts where a carrier might settle on one atom. PBE0, whose gap is wider, relaxed HSE06's lowest states again. Charged cells have Kumagai and Oba's correction (Phys. Rev. B 89, 195205), by our own code, with the static permittivity. Band edges are the perfect crystal's in the same functional, a hybrid's from a coarse mesh plus r²SCAN's change to a fine one, and they aren't shifted to the measured gap. A hybrid's band edges have the atoms where its own relaxed perfect supercell has them. As a check of the size, r²SCAN's lowest structures were relaxed again in the large cell. There is no spin–orbit coupling, dispersion term or vibrational energy. Each run's spin is collinear and fixed. Open shells with no net spin were tried only on dangling bonds in a covalent crystal, or where some moments had turned over by themselves. Holes on separate anions were mostly tried only with parallel spins, so their net spin is undecided.", "known_error": "Against 60 measured levels of pairs, most of them in Si and none a deep one in an oxide, this method's HSE06 missed by 0.09 eV on average and by at most 0.42, so close levels or spins may be in the wrong order, and 14 of the 60 came out metastable or at or beyond a band's edge. Against 18 measured binding energies HSE06 missed by 0.21 eV on average and by at most 0.74, nearly always binding too strongly. Other functionals' values weren't checked against measurements. Levels in wide-gap oxides and nitrides are probably less sure, since they move with the share of exact exchange. The large cell moved about 95% of r²SCAN's levels and bindings by 0.09 eV or less, though it tends to move a layered host's further. Searching 61 defects again, with three times the random moves, found a lower state in HSE06 for 5 of them, by 0.2 to 0.5 eV, and at 7 of 183 stable charges.", "definitions": "The two parts are nearest neighbours of their kinds of site, and an interstitial lies beside its partner or on an atom beside it. A binding energy is the separate parts' energy less the pair's, so it's positive where they attract. At a fixed charge the parts share it in the cheapest way that their counted states allow, which may leave a hole (h⁺) or an electron (e⁻) to the crystal. At a given Fermi level each has its own stable charge, and electrons come and go at that level. A neutral defect is the lowest of its neutral state and its charged ones with their carriers given to the crystal, at the band's edge or self-trapped. Each charge has the lowest sites, shape and spin that were found for it, so a level may join states on unlike sites. Levels are thermodynamic. Stable charges, structures and unlabelled values are HSE06's. A level at or just beyond an edge is of a localised state, and may lie inside the real gap, above all where HSE06's is too narrow. Another functional's values are for the same charges, from its own valence band, and may lie outside its own gap. They're left out where no such state was obtained in it, or its lowest isn't counted. A state isn't counted if a carrier has over 30% of its weight spread on the far half of the atoms, so shallow, hydrogen-like levels are missing, and such a donor or acceptor shows as charged across the gap. Nor is one in which the host breaks down at an extreme charge, by joining its anions with more holes than the parts bring or by further atoms leaving their sites, though most that have a milder charge's shape do count, as do most pairs with v_O at +2. Such states weren't searched in full. A state's energy is its cell's less the perfect cell's, with its electrons exchanged at the valence band's top and no reservoir for its atoms. Its nearest atoms are in Å from its middle. An atom's moment is the spin in its share of the cell, which can be a neighbour's dangling bond's. A small v is a vacancy.", "notes_with_values_in_HSE06_unless_they_name_another_method": [], "band_gap_eV": {"HSE06": 5.46, "PBE0": 6.2, "r2SCAN": 4.4}, "binding_energies": {"at_fixed_charge": [{"reaction": "Hf_Al(+1) + v_O(+2) → Hf_Al–v_O(+3)", "binding_eV": {"HSE06": -1.04, "PBE0": -1.04, "r2SCAN": -0.98, "r2SCAN_in_the_large_cell": -0.92}}, {"reaction": "Hf_Al(+1) + v_O(+1) → Hf_Al–v_O(+2)", "binding_eV": {"HSE06": -0.36, "PBE0": -0.36, "r2SCAN": -0.34, "r2SCAN_in_the_large_cell": -0.32}}, {"reaction": "Hf_Al(+1) + v_O(0) → Hf_Al–v_O(+1)", "binding_eV": {"HSE06": 0.08, "PBE0": 0.08, "r2SCAN": 0.08, "r2SCAN_in_the_large_cell": 0.07}}, {"reaction": "Hf_Al(+1) + v_O(0) + e⁻ → Hf_Al–v_O(0)", "binding_eV": {"HSE06": 0.51}}, {"reaction": "Hf_Al(+1) + v_O(0) + 2 e⁻ → Hf_Al–v_O(-1)", "binding_eV": {"HSE06": 0.79}}], "by_fermi_level_in_HSE06": [{"fermi_level": "the valence band's top", "reaction": "Hf_Al(+1) + v_O(+2) → Hf_Al–v_O(+3)", "binding_eV": {"HSE06": -1.04}}, {"fermi_level": "mid-gap", "reaction": "Hf_Al(+1) + v_O(+2) → Hf_Al–v_O(+3)", "binding_eV": {"HSE06": -1.04}}, {"fermi_level": "the conduction band's bottom", "reaction": "Hf_Al(+1) + v_O(0) + 2 e⁻ → Hf_Al–v_O(-1)", "binding_eV": {"HSE06": 0.79}}], "between_neutral_defects_in_HSE06": {"binding_eV": {"HSE06": 0.51}, "with_their_carriers_in_the_crystal": ["Hf_Al(+1)"]}, "further_apart_in_r2SCAN": {"charge": 3, "about": "Some pairings beyond nearest neighbours, on the nearest pair's kinds of site, each relaxed once at its spin, with no search. A negative energy means that it's bound more strongly.", "pairings": [{"sites_apart_Å": 4.14, "energy_above_the_nearest_pair_eV": {"r2SCAN": -0.9}}, {"sites_apart_Å": 4.34, "energy_above_the_nearest_pair_eV": {"r2SCAN": -0.92}}, {"sites_apart_Å": 4.35, "energy_above_the_nearest_pair_eV": {"r2SCAN": -0.9}}]}}, "stable_charges_in_HSE06": [3, 2, 1, 0, -1], "charge_transition_levels": [{"transition": "(+3/+2)", "above_valence_band_eV": {"HSE06": 2.85, "PBE0": 3.23, "r2SCAN": 2.09, "r2SCAN_in_the_large_cell": 2.15}, "below_conduction_band_in_HSE06_eV": 2.61}, {"transition": "(+2/+1)", "above_valence_band_eV": {"HSE06": 3.48, "PBE0": 3.85, "r2SCAN": 2.75, "r2SCAN_in_the_large_cell": 2.78}, "below_conduction_band_in_HSE06_eV": 1.99}, {"transition": "(+1/0)", "above_valence_band_eV": {"HSE06": 5.03, "PBE0": 5.43, "r2SCAN": 4.15, "r2SCAN_in_the_large_cell": 4.17}, "below_conduction_band_in_HSE06_eV": 0.43}, {"transition": "(0/-1)", "above_valence_band_eV": {"HSE06": 5.19, "PBE0": 5.59, "r2SCAN": 4.3, "r2SCAN_in_the_large_cell": 4.32}, "below_conduction_band_in_HSE06_eV": 0.28}], "parts_alone": {"Hf_Al": {"stable_charges_in_HSE06": [1], "charge_transition_levels": []}, "v_O": {"stable_charges_in_HSE06": [2, 1, 0], "charge_transition_levels": [{"transition": "(+2/+1)", "above_valence_band_eV": {"HSE06": 3.53, "PBE0": 3.91, "r2SCAN": 2.73, "r2SCAN_in_the_large_cell": 2.75}, "below_conduction_band_in_HSE06_eV": 1.94}, {"transition": "(+1/0)", "above_valence_band_eV": {"HSE06": 3.92, "PBE0": 4.3, "r2SCAN": 3.17, "r2SCAN_in_the_large_cell": 3.17}, "below_conduction_band_in_HSE06_eV": 1.54}]}}, "states": [{"method": "HSE06", "charge": 3, "stable_for_fermi_levels_eV": [0.0, 2.85], "net_spin_μB": 0, "structure": "One Hf lies on a 6-fold site of Al, with 5 O at 1.89 to 2.00 Å. A 6-fold site of O is empty, 2.01 Å from the Hf.", "energy_eV": {"HSE06": -14622.349}, "of_which_Kumagai_Oba_correction_eV": 1.071, "nearest_atoms": ["Hf 0.76 0.33 -0.57", "O 2.17 0.93 -1.67", "O 1.84 -0.74 0.71", "O 0.32 -1.36 -1.54", "O 0.75 1.81 0.75", "O -0.79 1.21 -1.47", "Al -2.11 -1.33 1.75", "O -2.04 0.35 2.58", "O -3.26 -0.56 0.49", "O -0.53 -1.78 2.63", "O -1.76 -2.68 0.52", "La -2.13 2.02 0.60", "La 0.72 0.36 2.93", "La -2.16 -1.28 -1.73", "La 0.70 -2.96 0.60", "La 3.47 -1.35 -1.66", "La 3.47 1.92 0.64", "La 0.65 0.31 -3.95", "La 0.66 3.55 -1.65"]}, {"method": "HSE06", "charge": 2, "stable_for_fermi_levels_eV": [2.85, 3.48], "net_spin_μB": 1, "structure": "One Hf lies on a 6-fold site of Al, with 5 O at 1.96 to 2.00 Å. A 6-fold site of O is empty, 1.93 Å from the Hf. Its largest moments, in μB, are 0.27 on Hf, 0.16 on Al and 0.10 on La.", "energy_eV": {"HSE06": -14619.496}, "of_which_Kumagai_Oba_correction_eV": 0.585, "nearest_atoms": ["Hf 0.72 0.32 -0.55", "O 2.21 0.91 -1.67", "Al -2.05 -1.29 1.70", "O 0.39 -1.34 -1.63", "O 1.93 -0.73 0.66", "O -0.66 1.31 -1.61", "O 0.88 1.89 0.68", "O -0.51 -1.81 2.66", "O -2.09 0.33 2.66", "O -1.77 -2.72 0.51", "O -3.33 -0.59 0.53", "La -2.08 1.96 0.58", "La 0.72 0.35 2.87", "La -2.11 -1.27 -1.71", "La 0.71 -2.92 0.58", "La 0.69 0.32 -3.94", "La 3.48 1.92 0.60", "La 3.48 -1.31 -1.67", "La 0.70 3.53 -1.66"]}, {"method": "HSE06", "charge": 1, "stable_for_fermi_levels_eV": [3.48, 5.03], "net_spin_μB": 0, "structure": "One Hf lies on a 6-fold site of Al, with 5 O at 2.01 to 2.03 Å. A 6-fold site of O is empty, 1.85 Å from the Hf.", "energy_eV": {"HSE06": -14616.02}, "of_which_Kumagai_Oba_correction_eV": 0.224, "nearest_atoms": ["Hf 0.69 0.30 -0.53", "Al -1.94 -1.21 1.61", "O 0.45 -1.32 -1.69", "O 2.01 -0.72 0.59", "O -0.62 1.34 -1.65", "O 0.95 1.93 0.63", "O 2.23 0.92 -1.71", "La -2.03 1.93 0.57", "O -2.11 0.34 2.70", "O -0.51 -1.84 2.71", "O -3.36 -0.58 0.51", "O -1.77 -2.76 0.51", "La 0.72 0.33 2.82", "La -2.06 -1.25 -1.69", "La 0.71 -2.87 0.56", "La 0.73 0.33 -3.93", "La 3.49 -1.28 -1.68", "La 3.50 1.91 0.57", "La 0.73 3.52 -1.68"]}, {"method": "HSE06", "charge": 0, "stable_for_fermi_levels_eV": [5.03, 5.19], "net_spin_μB": 1, "structure": "One Hf lies on a 6-fold site of Al, with 5 O at 2.01 to 2.15 Å. A 6-fold site of O is empty, 1.71 Å from the Hf. Its largest moments, in μB, are 0.41 on Hf and 0.12 on La.", "energy_eV": {"HSE06": -14610.989}, "of_which_Kumagai_Oba_correction_eV": 0, "nearest_atoms": ["Hf 0.64 0.29 -0.48", "Al -1.86 -1.18 1.53", "O 2.04 -0.70 0.57", "O -0.60 1.35 -1.66", "O 0.56 -1.28 -1.82", "O 1.12 2.07 0.48", "O 2.25 0.93 -1.75", "La -1.97 1.93 0.54", "O -0.46 -1.83 2.66", "O -3.31 -0.57 0.46", "O -2.08 0.35 2.66", "O -1.74 -2.79 0.47", "La -1.96 -1.25 -1.73", "La 0.78 0.37 2.75", "La 0.74 -2.86 0.49", "La 0.79 3.49 -1.69", "La 0.79 0.32 -3.92", "La 3.52 1.92 0.49", "La 3.48 -1.24 -1.72"]}, {"method": "HSE06", "charge": -1, "stable_for_fermi_levels_eV": [5.19, 5.46], "net_spin_μB": 2, "structure": "One Hf lies 0.32 Å from a 6-fold site of Al, with 5 O at 2.07 to 2.26 Å. A 6-fold site of O is empty, 1.59 Å from the Hf. Its largest moments, in μB, are 0.79 on Hf, 0.23 on La, 0.18 on La, 0.16 on La and 0.13 on La.", "energy_eV": {"HSE06": -14605.802}, "of_which_Kumagai_Oba_correction_eV": -0.09, "nearest_atoms": ["Hf 0.59 0.27 -0.45", "Al -1.77 -1.14 1.47", "O 0.57 -1.25 -1.85", "O 2.21 -0.66 0.45", "O -0.48 1.45 -1.78", "O 1.13 2.04 0.51", "O 2.28 0.98 -1.78", "La -1.91 1.94 0.46", "O -2.03 0.38 2.63", "O -3.29 -0.56 0.43", "La 0.82 0.37 2.71", "O -0.45 -1.83 2.69", "O -1.69 -2.78 0.46", "La -1.93 -1.23 -1.75", "La 0.82 -2.80 0.48", "La 0.83 0.36 -3.90", "La 0.84 3.49 -1.73", "La 3.54 1.90 0.45", "La 3.50 -1.18 -1.72"], "next_state_found": {"method": "HSE06", "higher_by_eV": {"HSE06": 0.28}, "net_spin_μB": 0, "structure": "One Hf lies on a 6-fold site of Al, with 5 O at 2.01 to 2.22 Å. A 6-fold site of O is empty, 1.62 Å from the Hf."}}], "search": {"charges_tried": [-3, -2, -1, 0, 1, 2, 3], "r2SCAN_relaxations_in_the_small_cell": 292, "r2SCAN_relaxations_in_the_main_cell": 25, "HSE06_relaxations": 6}, "host_crystal": {"lattice": "relaxed in r²SCAN", "primitive_cell_Å": ["-2.6840 1.5496 4.3700", "-2.6840 -1.5496 -4.3700", "0.0000 -3.0992 4.3700"], "atoms_Å": ["La -2.6840 -1.5496 -1.0925", "La -2.6840 -1.5496 5.4625", "Al 0.0000 0.0000 0.0000", "Al -2.6840 -1.5496 2.1850", "O -2.8458 0.0000 3.2775", "O -2.5221 -3.0992 1.0925", "O -3.9450 -2.4646 3.2775", "O -1.4229 -0.6346 1.0925", "O -1.2610 -2.1842 3.2775", "O -4.1069 -0.9150 1.0925"], "static_permittivity_in_r2SCAN_xx_yy_zz": [25.7, 25.7, 28.8], "supercells": {"small": {"atoms": 80, "nearest_image_Å": 10.7}, "main": {"atoms": 160, "nearest_image_Å": 13.1, "matrix": [[-1, 1, -1], [-1, 1, 3], [3, 1, -1]], "k_point": [0.23, -0.23, -0.25]}, "large": {"atoms": 330, "nearest_image_Å": 16.1}}}, "run_times": ["search of many r²SCAN relaxations, four at a time, in the small cell, 12 runs (79 to 80 atoms): 330 to 2,074 s each on 16 vCPUs (AMD EPYC, Intel Xeon).", "r²SCAN relaxation, in the main cell, 30 runs: 46 to 835 s each on 8 vCPUs (AMD EPYC, Intel Xeon).", "HSE06 band edges, in the primitive cell (10 atoms): 12 s on 32 vCPUs (AMD EPYC).", "r²SCAN band edges, in the primitive cell, 2 runs (10 atoms): 6 to 11 s each on 32 vCPUs (AMD EPYC).", "HSE06 relaxation, in the main cell, 7 runs: 6 to 13 s each on one H100.", "r²SCAN relaxation, in the large cell, 6 runs: 5 to 11 s each on one H100.", "PBE0 relaxation, in the main cell, 6 runs: 6 to 13 s each on one H100.", "PBE0 band edges, in the primitive cell (10 atoms): 12 s on 32 vCPUs (AMD EPYC).", "HSE06 band edges, in the primitive cell (10 atoms): 35 s on 16 vCPUs (Intel Xeon).", "PBE0 band edges, in the primitive cell (10 atoms): 26 s on 16 vCPUs (Intel Xeon)."]}